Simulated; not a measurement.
{"formula": "Y2Pt3CuGa4", "space_group": "P-4m2", "property": "optical response and colour of a metal", "method": {"name": "r²SCAN", "program": "dft", "known_error": "In our tests on 21 metals, its reflectance near 633 nm missed the measured one by 4 percentage points in the median, but by 19 to 28 in copper, TiN and AuAl₂, and in an earlier test by 38 in VN."}, "notes": ["The spectrum is that of independent particles, without local fields or spin–orbit coupling. The free electrons' damping isn't calculated, but taken as 0.1 eV. The transitions between bands are smeared by 0.1 eV, and their lifetimes, which would smooth peaks and dips, are left out.", "A reflectance is a flat surface's at normal incidence, and the colour is that of its mirror reflection in daylight. They and ε are means over polarisations. The film is free-standing and has that mean ε, and the sunlight is AM1.5G. The sphere is far smaller than the wavelength, and a value for a range is a mean over photon energy.", "The lowest plasmon is taken as the first energy at which ε₁ rises through zero with an ε₂ under 2, or under 5 if that zero is sharp. The strongest peak of energy loss can lie far higher. Over 8 eV ε₁ often grazes zero, so the plasmon can be many eV wide, and another zero could have counted. Its energy hasn't been tested against measurement."], "values": {"unscreened_plasma_energy_of_free_electrons_eV": 4.85, "least_unscreened_plasma_energy_over_polarisations_eV": 2.9, "polarisation_of_plasmon_and_onset": "across c", "lowest_plasmon_eV": 14.28, "interband_onset_eV": null, "reflectance_percent": {"450 nm": 44, "550 nm": 55, "633 nm": 65, "650 nm": 66}, "permittivity_at_633_nm": {"ε1": -9.2, "ε2": 11}, "interband_ε2": {"0.5 eV": 99, "0.75 eV": 61, "1 eV": 41, "1.25 eV": 26, "1.5 eV": 20, "2 eV": 10, "3 eV": 7.7, "5 eV": 7.7}, "plasmonic_quality_−ε1/ε2_at_633_nm": 0.85, "colour_CIELAB": {"L*": 80, "a*": 4, "b*": 13, "C*": 13}, "sunlight_absorbed_by_an_opaque_piece_percent": 34, "daylight_through_a_10_nm_film_percent": 40, "width_of_hyperbolic_range_eV": 0.0, "absorption_of_a_small_sphere_in_water_um2_per_um3": {"400 to 700 nm": 26, "700 to 1350 nm": 4.6}, "mean_interband_ε2_from_800_to_2500_nm": 46}, "structure": {"cell": {"a": 4.13, "c": 10.608}, "sites": [["Y", "2g", 0, 0.5, 0.2511], ["Pt", "1a", 0, 0, 0], ["Pt", "2g", 0, 0.5, 0.6392], ["Cu", "1b", 0.5, 0.5, 0], ["Ga", "1c", 0.5, 0.5, 0.5], ["Ga", "1d", 0, 0, 0.5], ["Ga", "2g", 0, 0.5, 0.8706]], "relaxed_in": "r²SCAN", "starting_structure": "a calculated one from the Alexandria database"}, "ground_state": {"method": "r²SCAN", "program": "dft", "energy_above_hull_meV_per_atom": 24, "magnetic_order": "none"}, "notes_on_the_results": {"notes": ["The free electrons' plasma energy is 4.85 eV (5.6 across c and 2.9 along c). The plasmon is given for light polarised across c, where the crystal conducts best. That polarisation's ε₁ first rises through zero at 3.34 eV, but with an ε₂ of 7.8 that is too damped to count as a plasmon. The lowest zero that is sharp, or has little loss, is the plasmon at 14.28 eV.", "Up to 8 eV, the mean ε₂ of the transitions between bands has a local peak of 9.3 at 3.9 eV. For light polarised across c, the ε₂ of the transitions between bands is already over 1 at 0.3 eV, the lowest energy that is looked at, so no onset is given. A clear window, in which it stays under 1 just above the plasmon, is looked for only where the plasmon lies under 5 eV.", "At 633 nm, by axis, ε is −7.0 + 11i across c and −14 + 10i along c. Depending on the polarisation, it reflects 60% across c and 75% along c, a contrast of 14 points by the unrounded values.", "The absorption of a small sphere of it in water has no strong, clear peak between 0.5 and 5 eV, but rises to 58 μm² per μm³ by 5 eV. The sphere's plasmon needs ε₁ near −3.5 and a small ε₂.", "From 4.03 eV to 5.30 eV, ε₁ is negative for one polarisation and positive for another, and that is the widest of several such stretches. But to count as hyperbolic it has to be larger in size than ε₂ in both, and no such range is 0.05 eV wide. Within that stretch it comes nearest at 4.72 eV, where ε is 0.83 + 7.2i across c and −2.5 + 9.5i along c."]}, "run_times": {"this_property": ["r²SCAN single point with independent-particle optics (10 atoms, 324 k-points, 162-point k-mesh for the optics, 157 bands, k·p interpolation between the k-points): 1.7 min on 4 vCPUs (AMD EPYC)."]}}